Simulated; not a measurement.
{"formula": "MoGe2", "space_group": "I4/mmm", "property": "surface energy and work function", "of": {"face": "(0 0 1)", "termination": "Ge, with Mo at 1.32 Å beneath it as cut"}, "method": {"name": "r²SCAN on a slab", "program": "dft", "known_error": "In our r²SCAN tests, work functions were 0.2 eV too low on average and up to 0.7 (37 faces of 16 crystals), and five elements' mean surface energies within 21% of measurement; compounds' are untested."}, "notes": ["The surface stress is rough: in our test on one face of a metal, it went from 0.8 to 1.9 N/m with the mesh and the thickness.", "The cut breaks 36.3 Ge–Ge (2.76 Å) and 18.2 Mo–Ge (2.77 Å) bonds per nm², for the two new faces together.", "The slab is bare and stoichiometric. A learned potential (PET-OMat) chose its cut and starting positions, from which r²SCAN relaxed it. A reconstruction may have been missed, and no other thickness was tried.", "The remaining notes are on the crystal's structure and ground state.", "A real form can lie above another if it is made at high pressure or temperature. DFT can also misrank two forms, as r²SCAN puts rutile above anatase, and hcp Co above bcc."], "values": {"surface_energy_J_per_m2": 1.55, "work_function_eV": 4.5, "tensile_surface_stress_averaged_over_directions_N_per_m": 1.5, "outer_atoms_move_out_from_slab_middle_A": {"Ge": -0.02}}, "structure": {"cell": {"a": 3.319, "c": 8.192}, "sites": [["Mo", "2a", 0, 0, 0], ["Ge", "4e", 0, 0, 0.3383]], "relaxed_in": "r²SCAN", "starting_structure": "a calculated one from the Materials Project", "slab": {"atoms": 12, "thickness_A": 16.4, "surface_cell": {"a": 3.32, "b": 3.32, "gamma": 90.0}}}, "ground_state": {"method": "r²SCAN", "program": "dft", "energy_above_hull_meV_per_atom": 47, "magnetic_order": "none"}, "notes_on_the_results": {"notes": ["The remaining notes are on the crystal's structure and ground state.", "The crystal lies 47 meV per atom above another structure of this formula, a measured one (COD 1528384) in space group Pnma."]}, "run_times": {"this_property": ["The learned potential PET-OMat, screening and relaxations of candidate slabs, 3 runs (at most 112 atoms): from 19 s (1 face) to 39 s (12 faces) on 16 vCPUs, summing to 78 s.", "r²SCAN relaxation in a fixed cell, 3 runs (cell with vacuum): from 13 s (12 atoms, 121 k-points, 4 steps) to 44 s (21 atoms, 64 k-points, 5 steps) on 16 vCPUs (AMD EPYC), summing to 88 s.", "r²SCAN single point, 4 runs: from 13 s (3 atoms, 4,032 k-points) to 29 s (12 atoms, 289 k-points, cell with vacuum) on 4 vCPUs (AMD EPYC), summing to 75 s.", "r²SCAN single point, 2 runs (cell with vacuum): 28 s (21 atoms, 144 k-points) and 41 s (15 atoms, 289 k-points) on 16 vCPUs (Intel Xeon).", "Together these used 68 vCPU-minutes.", "These runs were for 3 cuts of its faces together."]}}